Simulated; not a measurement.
{"material": "amorphous SiO₂/largely crystalline HfO₂ with an oxide layer of 75% P and 25% Ga", "family": "dipole layers between amorphous silica and largely crystalline hafnia", "design": {"dopant": "P", "codopant": "Ga", "share": 25}, "added_cations_1e14_per_cm2": {"Ga": 1.81, "P": 5.44}, "method": "Learned potentials made this structure. NEP89 quenched the two films, and PET-MAD relaxed them, and then, with every mass set to 25 u, melted the middle of the stack at 5000 K, held it at 3200 K for 4.5 ps, cooled it to 1400 K in 9 ps and then to 100 K, and relaxed it. r²SCAN at 500 eV (PAW, Γ point, dipole correction) then relaxed it for up to 12 steps, towards 0.12 eV/Å. Atoms tagged 0 stayed where the potentials put them, and those tagged 2 moved as one body. The undoped stacks' and crystalline oxides' values were calculated beforehand in the DFT code, with the same PAW files. A threshold shift is the vacuum step of a blank, which is the same stack with a layer of HfO₂, less this stack's. In trials with P alone, no chain of bonds joined the silica to the hafnia in 3 of 16 cells. The shift of such a cell is that of two separate faces with the oxide between them, and not of a bonded gate stack.", "check_against_measurements": "This method missed its check: for six elements, differences between mean shifts were 0.32 V off, where 0.25 was allowed and predicting no change gives 0.44. That supports a large change's direction, and not its size. The other quantities are unchecked. No measured shift was compared for Ga. No measured shift was compared for P.", "limits": "There is no silicon channel, gate metal or fixed charge, and the layer was put at the interface by hand. The potentials have no explicit long-range electrostatics. PET-MAD's energies favour large dipoles more than r²SCAN's do, so it probably exaggerates differences between layers. The slab's free faces can set its gap. The melt's height is fixed by an assumed volume for each oxide, which the added thickness mostly repeats.", "note": "This is one small glass. Its step scatters from glass to glass by 0.6 to 1.2 V, depending on the layer, so only the mean of many is a prediction. A state's shares are as the DFT code divides it among the atoms, and another division would give other shares.", "zero_of_the_shifts": "The blank only adds HfO₂ to HfO₂, which should shift nothing, yet its vacuum step lies 0.26 ± 0.05 V from that of the stack with no layer, for an unknown cause. So the zero of these shifts is unsure by about that much, and those from the blank were mostly more negative than the measured ones.", "threshold_shift_of_all_cells_V": {"mean": -0.287, "standard_error": 0.1, "cells": 124, "mean_from_the_stack_with_no_layer": -0.021}, "r2SCAN": {"vacuum_step_hafnia_less_silica_eV": -0.628, "slab_gap_eV": 3.927, "highest_filled_state_shares": {"Si": 0.0, "O": 0.93, "Hf": 0.02, "P": 0.04, "Ga": 0.0}, "lowest_empty_state_shares": {"Si": 0.0, "O": 0.38, "Hf": 0.62, "P": 0.0, "Ga": 0.0}, "threshold_shift_V": -0.845, "largest_force_left_eV_per_angstrom": 0.191, "dopants": {"Ga": {"effective_coordination_number": 4.44, "oxygen_bond_angstrom": 1.895, "share_of_its_oxygens_on_Si": 0.0, "share_of_its_oxygens_on_Hf": 0.62}, "P": {"effective_coordination_number": 3.85, "oxygen_bond_angstrom": 1.532, "share_of_its_oxygens_on_Si": 0.09, "share_of_its_oxygens_on_Hf": 0.7}}, "Si_O_Si_bridges": 47, "oxygens_on_one_Si": 2, "O_O_bonds": 0}, "structure_from_the_learned_potentials": {"cell_angstrom": [10.5, 10.5, 30.0], "elements": "Si Si O O O O O Si O O Si O O O Si O O O Si O O Si Si O O O O Si O O O O Si O Si O Si O Si O O O O O Si O Si Si Si O O Si Si O O O O O O Si O O O O O Si O Si Si O Si O O O O Hf O Hf Hf Hf O O O O O O Hf Hf Hf O O O Hf Hf Hf O O O O O Hf O O O O Hf Hf O O Hf O Hf O O O Hf Hf O O O Hf Hf O O Hf O Hf Hf O Hf O Hf O O O O O O O O O O O O O O P O O O O P O O O P Ga P P O O P O O O O Ga O O O", "tags": "00011101010000001100100100011011000111101101111110000000010110110001011022212212211211211212211211212222111122221212121212111122212211111111222211111111111111111111111111", "positions_angstrom": [[7.484, 8.54, 6.251], [7.099, 0.85, 6.239], [1.597, 6.34, 5.908], [6.466, 0.401, 12.445], [5.474, 4.192, 12.234], [8.642, 0.272, 11.417], [4.735, 9.194, 8.917], [1.808, 8.973, 11.686], [6.748, 2.186, 5.373], [0.593, 0.825, 10.838], [2.865, 2.581, 6.376], [6.34, 3.605, 7.483], [8.898, 7.745, 6.297], [1.711, 3.65, 5.939], [1.023, 4.974, 6.55], [5.766, 0.5, 7.139], [3.002, 5.267, 12.305], [8.093, 4.762, 11.986], [5.43, 6.338, 6.014], [4.28, 2.982, 5.736], [7.1, 2.488, 11.002], [6.027, 9.98, 8.389], [9.657, 0.68, 8.069], [9.943, 3.047, 11.476], [5.428, 6.012, 7.629], [2.886, 7.628, 7.865], [1.308, 4.886, 8.152], [3.895, 4.019, 11.845], [1.596, 6.324, 10.343], [9.919, 5.189, 6.358], [6.616, 0.246, 9.714], [0.273, 5.45, 12.421], [6.574, 5.019, 8.266], [10.076, 2.051, 8.864], [5.82, 3.424, 5.942], [1.646, 3.048, 10.086], [7.2, 0.888, 11.066], [3.121, 2.715, 12.495], [1.693, 6.146, 11.963], [6.456, 7.503, 5.585], [3.579, 1.25, 10.494], [9.832, 5.108, 10.0], [7.07, 8.876, 7.799], [1.992, 7.625, 12.568], [6.793, 4.069, 11.275], [6.55, 4.809, 9.857], [9.654, 4.646, 11.545], [3.319, 1.128, 12.142], [9.952, 10.182, 10.712], [3.097, 2.569, 7.975], [2.08, 8.963, 5.779], [1.762, 10.338, 6.61], [2.645, 7.499, 6.261], [8.332, 1.097, 7.259], [2.472, 10.2, 8.053], [7.482, 9.965, 5.439], [10.321, 6.966, 8.309], [2.574, 8.833, 10.276], [4.007, 6.961, 5.571], [0.557, 5.841, 9.223], [2.383, 10.324, 12.412], [2.395, 1.121, 5.855], [9.55, 9.976, 9.156], [4.003, 3.8, 10.218], [0.201, 0.15, 6.939], [9.241, 6.435, 7.188], [7.943, 5.784, 7.879], [0.263, 2.304, 10.308], [3.154, 8.936, 8.787], [0.178, 8.955, 11.439], [3.116, 2.6, 9.588], [5.884, 4.93, 5.287], [5.618, 4.106, 22.697], [5.62, 7.606, 22.69], [8.146, 0.612, 22.891], [7.905, 9.722, 19.533], [8.143, 7.61, 22.888], [4.362, 0.606, 24.274], [5.227, 0.407, 20.565], [9.611, 4.108, 24.286], [2.892, 7.603, 22.881], [4.656, 6.909, 16.115], [9.346, 4.115, 18.863], [0.371, 0.619, 22.693], [6.976, 3.688, 19.546], [9.435, 5.896, 20.64], [4.363, 4.104, 24.28], [5.275, 4.38, 20.497], [10.493, 7.713, 20.692], [5.652, 2.358, 24.654], [5.507, 3.883, 15.855], [0.367, 4.106, 22.703], [9.612, 7.609, 24.275], [7.924, 5.524, 19.281], [0.358, 0.494, 20.65], [3.212, 2.352, 24.709], [1.389, 5.917, 21.06], [1.471, 0.828, 18.867], [0.403, 9.361, 24.637], [6.735, 5.921, 21.064], [1.78, 9.357, 23.17], [0.37, 7.605, 22.692], [2.896, 0.609, 22.884], [3.213, 9.354, 24.695], [5.916, 6.001, 18.79], [8.277, 2.287, 18.697], [0.14, 4.117, 20.435], [7.279, 8.355, 16.566], [8.462, 5.864, 24.708], [9.615, 0.61, 24.278], [5.622, 0.616, 22.695], [1.776, 2.356, 23.183], [1.404, 9.294, 21.08], [5.651, 9.357, 24.642], [4.534, 2.438, 20.837], [7.028, 5.858, 23.179], [3.083, 2.289, 19.233], [8.143, 4.109, 22.9], [2.909, 5.075, 16.826], [3.213, 5.859, 24.706], [5.307, 7.716, 20.44], [7.03, 9.361, 23.178], [1.616, 4.593, 18.921], [10.031, 1.738, 17.438], [6.024, 9.972, 16.989], [8.498, 7.74, 18.756], [4.36, 7.603, 24.269], [1.775, 5.853, 23.182], [8.464, 9.36, 24.706], [4.864, 5.214, 17.251], [0.402, 5.861, 24.654], [7.028, 2.36, 23.185], [9.358, 9.381, 20.975], [7.636, 0.371, 17.809], [4.167, 9.22, 20.849], [9.63, 2.165, 20.344], [4.012, 6.043, 20.631], [4.27, 3.932, 18.758], [6.741, 9.196, 21.133], [7.989, 5.977, 17.18], [8.464, 2.359, 24.713], [5.651, 5.858, 24.646], [0.404, 2.356, 24.657], [2.892, 4.105, 22.897], [4.371, 0.839, 13.421], [1.008, 7.49, 18.917], [8.343, 7.454, 17.163], [0.811, 10.043, 16.78], [6.442, 2.057, 14.382], [2.218, 2.768, 17.393], [0.468, 4.536, 16.564], [6.262, 2.561, 15.971], [6.018, 9.071, 18.864], [5.422, 1.446, 16.552], [4.254, 0.801, 18.883], [0.327, 0.53, 17.823], [2.456, 6.276, 19.544], [3.645, 7.804, 16.848], [1.704, 4.211, 17.262], [1.646, 2.39, 20.921], [7.163, 1.075, 20.123], [5.848, 0.684, 13.827], [6.106, 10.087, 14.796], [4.11, 9.243, 16.829], [2.245, 7.688, 16.247], [7.559, 2.793, 16.693], [0.792, 8.194, 17.206], [9.941, 10.206, 18.845], [9.683, 7.744, 16.497], [3.655, 7.235, 18.333]]}, "structure_after_r2SCAN": {"cell_angstrom": [10.5, 10.5, 30.0], "elements": "Si Si O O O O O Si O O Si O O O Si O O O Si O O Si Si O O O O Si O O O O Si O Si O Si O Si O O O O O Si O Si Si Si O O Si Si O O O O O O Si O O O O O Si O Si Si O Si O O O O Hf O Hf Hf Hf O O O O O O Hf Hf Hf O O O Hf Hf Hf O O O O O Hf O O O O Hf Hf O O Hf O Hf O O O Hf Hf O O O Hf Hf O O Hf O Hf Hf O Hf O Hf O O O O O O O O O O O O O O P O O O O P O O O P Ga P P O O P O O O O Ga O O O", "tags": "00011101010000001100100100011011000111101101111110000000010110110001011022212212211211211212211211212222111122221212121212111122212211111111222211111111111111111111111111", "positions_angstrom": [[7.484, 8.54, 6.251], [7.099, 0.85, 6.239], [1.597, 6.34, 5.908], [6.616, -0.096, 12.254], [5.439, 4.208, 12.255], [8.756, 0.444, 11.324], [4.735, 9.194, 8.917], [1.766, 8.906, 11.666], [6.748, 2.186, 5.373], [0.674, 0.797, 10.731], [2.865, 2.581, 6.376], [6.34, 3.605, 7.483], [8.898, 7.745, 6.297], [1.711, 3.65, 5.939], [1.023, 4.974, 6.55], [5.766, 0.5, 7.139], [2.929, 5.157, 12.316], [8.066, 4.688, 11.971], [5.43, 6.338, 6.014], [4.28, 2.982, 5.736], [6.94, 2.39, 11.142], [6.027, 9.98, 8.389], [9.657, 0.68, 8.069], [9.955, 3.007, 11.474], [5.428, 6.012, 7.629], [2.886, 7.628, 7.865], [1.308, 4.886, 8.152], [3.876, 3.941, 11.877], [1.575, 6.28, 10.355], [9.919, 5.189, 6.358], [6.679, 0.258, 9.648], [0.221, 5.426, 12.423], [6.574, 5.019, 8.266], [10.076, 2.051, 8.864], [5.82, 3.424, 5.942], [1.634, 3.092, 10.082], [7.233, 0.818, 11.04], [3.155, 2.587, 12.487], [1.657, 6.082, 11.975], [6.456, 7.503, 5.585], [3.482, 1.191, 10.38], [9.812, 5.072, 9.996], [7.07, 8.876, 7.799], [1.963, 7.569, 12.556], [6.742, 4.012, 11.298], [6.555, 4.727, 9.848], [9.626, 4.596, 11.546], [3.246, 1.026, 12.009], [9.996, 10.189, 10.662], [3.097, 2.569, 7.975], [2.08, 8.963, 5.779], [1.762, 10.338, 6.61], [2.645, 7.499, 6.261], [8.332, 1.097, 7.259], [2.472, 10.2, 8.053], [7.482, 9.965, 5.439], [10.321, 6.966, 8.309], [2.57, 8.786, 10.27], [4.007, 6.961, 5.571], [0.535, 5.819, 9.231], [2.267, 10.282, 12.376], [2.395, 1.121, 5.855], [9.552, 9.951, 9.122], [4.012, 3.742, 10.245], [0.201, 0.15, 6.939], [9.241, 6.435, 7.188], [7.943, 5.784, 7.879], [0.28, 2.293, 10.3], [3.154, 8.936, 8.787], [0.144, 8.92, 11.383], [3.088, 2.599, 9.577], [5.884, 4.93, 5.287], [5.111, 3.27, 22.139], [5.113, 6.771, 22.133], [7.639, -0.223, 22.334], [7.385, 8.921, 18.999], [7.636, 6.775, 22.33], [3.855, -0.23, 23.717], [4.719, -0.467, 20.024], [9.104, 3.273, 23.728], [2.385, 6.767, 22.324], [4.054, 6.15, 15.456], [8.834, 3.326, 18.366], [-0.136, -0.217, 22.135], [6.467, 2.906, 19.14], [8.905, 5.104, 20.114], [3.856, 3.268, 23.722], [4.729, 3.554, 19.953], [9.957, 6.906, 20.141], [5.144, 1.522, 24.096], [5.108, 3.31, 15.31], [-0.14, 3.271, 22.146], [9.105, 6.774, 23.717], [7.412, 4.73, 18.751], [-0.126, -0.317, 20.094], [2.705, 1.516, 24.151], [0.874, 5.098, 20.485], [0.969, 0.014, 18.271], [-0.104, 8.525, 24.08], [6.19, 5.124, 20.516], [1.273, 8.521, 22.612], [-0.138, 6.769, 22.135], [2.389, -0.226, 22.326], [2.706, 8.518, 24.138], [5.382, 5.248, 18.266], [7.756, 1.492, 18.297], [-0.347, 3.317, 19.892], [6.639, 7.661, 16.189], [7.955, 5.029, 24.15], [9.108, -0.226, 23.72], [5.115, -0.219, 22.137], [1.269, 1.521, 22.625], [0.888, 8.478, 20.509], [5.144, 8.522, 24.084], [3.992, 1.576, 20.218], [6.521, 5.023, 22.622], [2.62, 1.443, 18.593], [7.636, 3.274, 22.342], [2.376, 4.272, 16.23], [2.706, 5.023, 24.148], [4.802, 6.871, 19.923], [6.523, 8.525, 22.62], [1.092, 3.797, 18.325], [9.496, 0.975, 16.917], [5.335, 9.409, 16.614], [7.952, 6.954, 18.269], [3.853, 6.768, 23.712], [1.268, 5.018, 22.624], [7.957, 8.524, 24.148], [4.309, 4.538, 16.718], [-0.105, 5.025, 24.096], [6.52, 1.524, 22.627], [8.848, 8.576, 20.421], [7.051, -0.317, 17.344], [3.642, 8.389, 20.326], [9.137, 1.373, 19.874], [3.466, 5.239, 20.036], [3.776, 3.127, 18.169], [6.24, 8.363, 20.592], [7.412, 5.246, 16.65], [7.957, 1.523, 24.156], [5.144, 5.022, 24.089], [-0.104, 1.52, 24.099], [2.385, 3.27, 22.339], [4.464, 0.543, 12.963], [0.455, 6.696, 18.341], [7.726, 6.733, 16.665], [0.23, 9.272, 16.201], [6.433, 1.485, 14.154], [1.714, 1.966, 16.803], [-0.062, 3.693, 15.972], [5.861, 2.019, 15.59], [5.446, 8.367, 18.404], [4.923, 0.918, 16.025], [3.877, -0.028, 18.193], [-0.218, -0.244, 17.26], [1.908, 5.49, 18.951], [3.066, 7.039, 16.213], [1.18, 3.407, 16.676], [1.168, 1.561, 20.326], [6.661, 0.265, 19.694], [5.818, 0.165, 13.529], [5.804, 9.512, 14.454], [3.543, 8.473, 16.221], [1.647, 6.937, 15.654], [7.027, 2.292, 16.482], [0.2, 7.424, 16.643], [9.402, 9.439, 18.294], [9.058, 7.041, 15.978], [3.103, 6.42, 17.688]]}, "run_times": ["melt and quench of 2 cells with the learned potential PET-MAD, 64 runs (170 atoms): 2,056 to 5,456 s each on 4 vCPUs (AMD EPYC, Intel Xeon).", "r²SCAN relaxation, 127 runs (170 atoms): 117 to 1,226 s each on 16 vCPUs (AMD EPYC, Intel Xeon).", "HSE06 single point, 4 runs (170 atoms): 515 to 1,251 s each on 16 vCPUs (AMD EPYC, Intel Xeon)."]}